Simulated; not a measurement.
{"material": "amorphous SiO₂/largely crystalline HfO₂ with an oxide layer of 75% La and 25% P", "family": "dipole layers between amorphous silica and largely crystalline hafnia", "design": {"dopant": "La", "codopant": "P", "share": 25}, "added_cations_1e14_per_cm2": {"La": 5.44, "P": 1.81}, "method": "Learned potentials made this structure. NEP89 quenched the two films, and PET-MAD relaxed them, and then, with every mass set to 25 u, melted the middle of the stack at 5000 K, held it at 3200 K for 4.5 ps, cooled it to 1400 K in 9 ps and then to 100 K, and relaxed it. r²SCAN at 500 eV (PAW, Γ point, dipole correction) then relaxed it for up to 12 steps, towards 0.12 eV/Å. Atoms tagged 0 stayed where the potentials put them, and those tagged 2 moved as one body. The undoped stacks' and crystalline oxides' values were calculated beforehand in the DFT code, with the same PAW files. A threshold shift is the vacuum step of a blank, which is the same stack with a layer of HfO₂, less this stack's. In trials with P alone, no chain of bonds joined the silica to the hafnia in 3 of 16 cells. The shift of such a cell is that of two separate faces with the oxide between them, and not of a bonded gate stack.", "check_against_measurements": "This method missed its check: for six elements, differences between mean shifts were 0.32 V off, where 0.25 was allowed and predicting no change gives 0.44. That supports a large change's direction, and not its size. The other quantities are unchecked. No measured shift was compared for P.", "limits": "There is no silicon channel, gate metal or fixed charge, and the layer was put at the interface by hand. The potentials have no explicit long-range electrostatics. PET-MAD's energies favour large dipoles more than r²SCAN's do, so it probably exaggerates differences between layers. The slab's free faces can set its gap. The melt's height is fixed by an assumed volume for each oxide, which the added thickness mostly repeats.", "note": "This is one small glass. Its step scatters from glass to glass by 0.6 to 1.2 V, depending on the layer, so only the mean of many is a prediction. A state's shares are as the DFT code divides it among the atoms, and another division would give other shares.", "zero_of_the_shifts": "The blank only adds HfO₂ to HfO₂, which should shift nothing, yet its vacuum step lies 0.26 ± 0.05 V from that of the stack with no layer, for an unknown cause. So the zero of these shifts is unsure by about that much, and those from the blank were mostly more negative than the measured ones.", "threshold_shift_of_all_cells_V": {"mean": -0.515, "standard_error": 0.074, "cells": 128, "mean_from_the_stack_with_no_layer": -0.25}, "r2SCAN": {"vacuum_step_hafnia_less_silica_eV": -2.057, "slab_gap_eV": 3.752, "highest_filled_state_shares": {"Si": 0.0, "O": 0.93, "Hf": 0.04, "La": 0.04, "P": 0.0}, "lowest_empty_state_shares": {"Si": 0.0, "O": 0.43, "Hf": 0.57, "La": 0.0, "P": 0.0}, "threshold_shift_V": 0.279, "largest_force_left_eV_per_angstrom": 0.056, "dopants": {"La": {"effective_coordination_number": 5.72, "oxygen_bond_angstrom": 2.44, "share_of_its_oxygens_on_Si": 0.38, "share_of_its_oxygens_on_Hf": 0.52}, "P": {"effective_coordination_number": 3.98, "oxygen_bond_angstrom": 1.543, "share_of_its_oxygens_on_Si": 0.0, "share_of_its_oxygens_on_Hf": 0.38}}, "Si_O_Si_bridges": 45, "oxygens_on_one_Si": 7, "O_O_bonds": 0}, "structure_from_the_learned_potentials": {"cell_angstrom": [10.5, 10.5, 30.0], "elements": "Si O O Si O O O O O O O O O O Si O O O O Si O Si O Si O O O Si O O Si O Si Si O O O O O Si O O Si Si Si Si Si O O O O O O Si Si O O O Si Si Si Si O O O O O O Si Si O O O O O Hf O O Hf Hf O O O Hf Hf O Hf O Hf O O Hf O O O O O O O O O O Hf Hf O Hf O Hf Hf Hf O O Hf O O O O O O O O Hf O O O O O O Hf O O Hf O Hf Hf O Hf O Hf Hf Hf O O O O La La O La La O O P O P O La O O La O O O O O O", "tags": "0110000011001011011111110101001001100110111010111110011011000011000001101222211212122212221112222212212111211111211122111211212112221111222121221111111111111111111111", "positions_angstrom": [[5.218, 5.362, 8.257], [0.734, 9.495, 13.006], [8.945, 3.416, 9.635], [4.324, 3.213, 6.368], [1.137, 1.319, 6.184], [6.629, 0.207, 6.386], [0.399, 10.289, 8.338], [4.559, 6.758, 7.698], [3.216, 3.523, 10.22], [2.66, 1.649, 12.796], [2.836, 3.386, 5.726], [2.194, 7.564, 6.914], [0.865, 8.675, 10.417], [7.838, 1.337, 8.503], [1.728, 3.34, 9.61], [9.122, 6.01, 10.22], [4.456, 1.588, 6.497], [8.878, 8.693, 9.855], [3.841, 8.664, 13.119], [5.986, 3.014, 14.913], [5.398, 5.564, 9.811], [4.265, 10.015, 9.711], [3.455, 0.733, 10.399], [6.219, 3.038, 12.017], [0.028, 6.51, 5.765], [6.548, 8.84, 13.224], [10.154, 7.907, 7.919], [0.677, 8.226, 11.997], [5.563, 3.87, 5.492], [4.366, 4.037, 7.79], [3.801, 1.208, 13.904], [4.326, 9.26, 6.545], [7.028, 4.199, 6.194], [9.686, 4.805, 9.344], [9.581, 7.695, 12.126], [3.38, 8.829, 8.91], [7.637, 2.713, 6.402], [5.136, 9.365, 10.933], [4.672, 2.654, 11.901], [1.472, 2.885, 6.462], [4.548, 6.389, 12.129], [7.042, 7.113, 11.207], [5.207, 9.411, 12.574], [0.607, 7.782, 6.595], [3.381, 7.093, 13.018], [0.201, 0.11, 6.716], [8.595, 7.401, 10.82], [6.511, 4.636, 11.924], [6.574, 2.074, 16.143], [6.774, 2.702, 13.521], [10.373, 10.068, 16.426], [1.792, 2.91, 8.054], [9.182, 0.542, 6.405], [5.874, 5.963, 11.288], [8.289, 1.95, 9.946], [9.522, 5.233, 7.815], [6.97, 2.232, 10.853], [1.398, 2.196, 10.761], [10.381, 8.952, 9.151], [7.81, 1.194, 6.902], [5.103, 0.162, 6.938], [3.623, 8.076, 7.484], [0.752, 4.618, 9.734], [9.282, 1.08, 10.856], [5.194, 0.178, 8.546], [0.514, 9.245, 5.881], [6.644, 5.122, 7.489], [0.252, 3.848, 5.989], [9.777, 5.136, 6.228], [3.232, 2.155, 11.212], [4.448, 2.466, 14.706], [8.309, 4.967, 5.506], [5.415, 9.472, 18.801], [5.415, 8.482, 22.684], [5.417, 5.763, 22.499], [1.919, 7.018, 24.081], [1.918, 5.764, 22.499], [4.073, 6.788, 19.97], [9.062, 3.776, 20.247], [5.413, 1.762, 24.072], [5.738, 4.199, 18.591], [3.664, 0.469, 24.437], [1.667, 7.55, 19.589], [7.164, 9.6, 22.97], [0.166, 4.355, 22.987], [1.913, 3.237, 22.69], [3.535, 8.5, 19.001], [7.162, 2.91, 24.507], [8.912, 1.762, 24.075], [8.915, 3.241, 22.694], [9.412, 7.375, 18.902], [1.645, 1.639, 20.595], [3.951, 8.11, 16.97], [7.164, 8.164, 24.503], [1.909, 0.514, 22.486], [8.919, 5.769, 22.505], [8.912, 0.515, 22.486], [1.917, 8.484, 22.683], [1.746, 3.365, 19.573], [0.163, 2.909, 24.508], [5.414, 0.511, 22.485], [5.591, 1.621, 18.659], [3.665, 4.352, 22.979], [0.368, 9.005, 18.642], [3.757, 9.628, 20.786], [5.873, 5.84, 20.081], [3.667, 8.166, 24.502], [7.225, 2.833, 17.932], [3.96, 3.154, 18.976], [2.26, 5.612, 20.02], [7.985, 2.022, 19.649], [8.747, 4.105, 18.364], [5.416, 7.016, 24.082], [0.551, 0.492, 19.429], [7.37, 7.194, 20.525], [8.774, 9.786, 18.688], [7.162, 0.468, 24.442], [3.669, 5.721, 24.454], [10.253, 9.072, 20.826], [8.702, 7.159, 16.467], [10.439, 7.349, 14.776], [3.666, 9.601, 22.965], [10.261, 2.277, 20.97], [3.69, 1.704, 20.39], [7.166, 5.721, 24.459], [7.285, 4.455, 20.886], [8.916, 8.487, 22.691], [10.5, 5.264, 20.659], [9.028, 0.444, 20.305], [5.416, 3.236, 22.688], [0.173, 5.722, 24.462], [1.912, 1.762, 24.074], [6.221, 6.713, 18.246], [5.345, 0.33, 20.312], [7.604, 8.147, 18.066], [3.829, 4.466, 20.779], [0.167, 9.603, 22.967], [0.161, 0.468, 24.443], [8.918, 7.019, 24.088], [9.311, 7.167, 20.825], [7.165, 4.355, 22.984], [3.135, 2.436, 17.369], [3.663, 2.91, 24.503], [0.17, 8.165, 24.501], [1.879, 7.163, 12.328], [2.072, 8.774, 15.473], [1.056, 3.317, 17.165], [0.55, 1.771, 15.298], [0.169, 1.208, 12.591], [8.366, 8.778, 14.521], [2.195, 9.616, 18.0], [9.201, 1.802, 16.951], [9.865, 0.932, 15.865], [0.676, 7.557, 17.069], [10.193, 6.748, 16.169], [5.018, 0.408, 13.178], [4.575, 5.917, 16.558], [3.252, 6.62, 14.552], [7.192, 10.112, 20.895], [5.128, 0.112, 16.708], [0.01, 5.272, 16.285], [9.001, 0.596, 14.616], [5.996, 4.513, 15.446], [2.908, 5.071, 18.177], [6.984, 9.168, 16.447], [3.264, 0.225, 15.076]]}, "structure_after_r2SCAN": {"cell_angstrom": [10.5, 10.5, 30.0], "elements": "Si O O Si O O O O O O O O O O Si O O O O Si O Si O Si O O O Si O O Si O Si Si O O O O O Si O O Si Si Si Si Si O O O O O O Si Si O O O Si Si Si Si O O O O O O Si Si O O O O O Hf O O Hf Hf O O O Hf Hf O Hf O Hf O O Hf O O O O O O O O O O Hf Hf O Hf O Hf Hf Hf O O Hf O O O O O O O O Hf O O O O O O Hf O O Hf O Hf Hf O Hf O Hf Hf Hf O O O O La La O La La O O P O P O La O O La O O O O O O", "tags": "0110000011001011011111110101001001100110111010111110011011000011000001101222211212122212221112222212212111211111211122111211212112221111222121221111111111111111111111", "positions_angstrom": [[5.218, 5.362, 8.257], [0.718, 9.433, 12.981], [9.174, 3.327, 9.579], [4.324, 3.213, 6.368], [1.137, 1.319, 6.184], [6.629, 0.207, 6.386], [0.399, 10.289, 8.338], [4.559, 6.758, 7.698], [3.225, 3.557, 10.212], [2.657, 1.699, 12.736], [2.836, 3.386, 5.726], [2.194, 7.564, 6.914], [0.858, 8.682, 10.408], [7.838, 1.337, 8.503], [1.739, 3.396, 9.591], [9.068, 5.937, 10.217], [4.456, 1.588, 6.497], [8.865, 8.674, 9.812], [3.686, 8.645, 13.083], [6.074, 2.746, 14.84], [5.465, 5.472, 9.802], [4.239, 10.026, 9.691], [3.402, 0.742, 10.348], [6.214, 3.107, 11.962], [0.028, 6.51, 5.765], [6.362, 8.689, 13.23], [10.154, 7.907, 7.919], [0.632, 8.184, 11.961], [5.563, 3.87, 5.492], [4.366, 4.037, 7.79], [3.764, 1.226, 13.852], [4.326, 9.26, 6.545], [7.028, 4.199, 6.194], [9.747, 4.799, 9.325], [9.543, 7.661, 12.056], [3.38, 8.829, 8.91], [7.637, 2.713, 6.402], [5.075, 9.371, 10.93], [4.714, 2.595, 11.818], [1.472, 2.885, 6.462], [4.467, 6.493, 11.929], [7.02, 7.131, 11.143], [5.089, 9.364, 12.562], [0.607, 7.782, 6.595], [3.302, 7.051, 12.891], [0.201, 0.11, 6.716], [8.57, 7.369, 10.743], [6.384, 4.728, 12.08], [6.595, 1.61, 15.899], [6.836, 2.673, 13.421], [10.225, 9.868, 16.173], [1.792, 2.91, 8.054], [9.182, 0.542, 6.405], [5.847, 6.0, 11.255], [8.315, 1.978, 9.911], [9.522, 5.233, 7.815], [7.024, 2.512, 10.726], [1.377, 2.248, 10.715], [10.381, 8.952, 9.151], [7.81, 1.194, 6.902], [5.103, 0.162, 6.938], [3.623, 8.076, 7.484], [0.829, 4.73, 9.695], [9.162, 1.014, 10.865], [5.194, 0.178, 8.546], [0.514, 9.245, 5.881], [6.644, 5.122, 7.489], [0.252, 3.848, 5.989], [9.777, 5.136, 6.228], [3.234, 2.17, 11.159], [4.478, 2.508, 14.573], [8.309, 4.967, 5.506], [5.218, 9.362, 18.58], [5.208, 8.417, 22.39], [5.209, 5.698, 22.206], [1.711, 6.952, 23.787], [1.71, 5.699, 22.206], [3.903, 6.696, 19.756], [8.831, 3.634, 19.936], [5.206, 1.697, 23.779], [5.482, 4.136, 18.425], [3.456, 0.404, 24.144], [1.5, 7.474, 19.384], [6.957, 9.534, 22.676], [-0.042, 4.29, 22.693], [1.705, 3.172, 22.397], [3.368, 8.381, 18.763], [6.954, 2.844, 24.213], [8.705, 1.697, 23.782], [8.707, 3.175, 22.4], [9.354, 7.188, 18.644], [1.425, 1.537, 20.309], [3.824, 7.94, 16.752], [6.957, 8.098, 24.21], [1.701, 0.448, 22.192], [8.712, 5.703, 22.212], [8.704, 0.45, 22.193], [1.71, 8.419, 22.389], [1.538, 3.258, 19.28], [-0.045, 2.843, 24.215], [5.206, 0.446, 22.192], [5.361, 1.558, 18.342], [3.457, 4.287, 22.686], [0.228, 8.883, 18.394], [3.558, 9.554, 20.517], [5.684, 5.756, 19.807], [3.459, 8.1, 24.208], [6.926, 2.846, 17.572], [3.715, 3.067, 18.701], [2.048, 5.522, 19.772], [7.759, 1.932, 19.33], [8.554, 3.994, 18.058], [5.208, 6.95, 23.788], [0.377, 0.369, 19.136], [7.237, 7.125, 20.154], [8.606, 9.596, 18.422], [6.954, 0.402, 24.148], [3.461, 5.655, 24.161], [10.068, 8.973, 20.556], [8.661, 6.96, 16.199], [10.423, 7.255, 14.535], [3.458, 9.535, 22.672], [10.034, 2.14, 20.662], [3.462, 1.596, 20.093], [6.959, 5.656, 24.166], [7.094, 4.388, 20.607], [8.709, 8.421, 22.398], [10.302, 5.124, 20.409], [8.798, 0.35, 19.976], [5.208, 3.171, 22.394], [-0.034, 5.656, 24.169], [1.704, 1.697, 23.78], [6.05, 6.565, 17.953], [5.141, 0.271, 20.009], [7.556, 7.875, 17.819], [3.578, 4.363, 20.54], [-0.041, 9.537, 22.674], [-0.047, 0.402, 24.149], [8.711, 6.954, 23.794], [9.16, 7.063, 20.558], [6.957, 4.289, 22.691], [2.935, 2.509, 17.032], [3.455, 2.844, 24.21], [-0.038, 8.1, 24.208], [1.796, 7.08, 12.237], [1.955, 8.75, 15.296], [0.798, 3.197, 16.906], [0.506, 1.546, 15.058], [0.166, 1.169, 12.49], [8.326, 8.651, 14.321], [2.043, 9.491, 17.725], [9.198, 1.662, 16.722], [9.785, 0.766, 15.632], [0.612, 7.373, 16.847], [10.16, 6.602, 15.896], [4.976, 0.364, 13.18], [4.408, 5.743, 16.348], [3.243, 6.432, 14.365], [6.986, 10.047, 20.606], [5.118, -0.191, 16.454], [-0.055, 5.124, 15.919], [8.9, 0.479, 14.395], [6.262, 4.039, 15.807], [2.727, 5.044, 17.949], [6.919, 8.899, 16.227], [3.183, 0.244, 14.99]]}, "run_times": ["melt and quench of 2 cells with the learned potential PET-MAD, 64 runs (166 atoms): 2,518 to 6,995 s each on 4 vCPUs (AMD EPYC, Intel Xeon).", "r²SCAN relaxation, 128 runs (166 atoms): 120 to 967 s each on 16 vCPUs (AMD EPYC, Intel Xeon).", "HSE06 single point, 4 runs (166 atoms): 465 to 1,938 s each on 16 vCPUs (AMD EPYC, Intel Xeon)."]}